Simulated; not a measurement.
{"formula": "Cu2ZnIrO6", "space_group": "P1", "property": "Mössbauer parameters", "of": {"nucleus": "193Ir"}, "method": {"name": "r²SCAN", "program": "dft", "known_error": "These runs use the DFT code's usual PAW data, as the ground state did."}, "notes": ["The hyperfine field rests on the calculated magnetic order, leaves out its orbital and dipolar parts, which can be as large, and isn't given as a value. It has hardly been tested at this nucleus, and may be several times off.", "Spin–orbit coupling is left out, which can move the gradients at and beside Ir. In our tests it moved some heavy elements' by next to nothing, and Bi's in Bi₂Se₃ by over half.", "The gradients are those of the magnetic state, whose order, uneven filling of the orbitals or slight distortion can give a site a gradient or an asymmetry that the structure's symmetry forbids.", "The gradient at Ir depends on how its open d shell is filled, which spin–orbit coupling, left out here, can change. In our tests on four salts of Fe with nearly degenerate d orbitals, the splittings were mostly 1.6 to 3 times too large.", "The remaining notes are on the crystal's structure and ground state.", "The ground state's two gaps alone don't show whether spin–orbit coupling has inverted the bands.", "With spin–orbit coupling a gap in r²SCAN+U is usually too narrow, unless the bands are inverted, so it needn't be nearer the real one than the gap without.", "The magnetic orders were compared without spin–orbit coupling, which is strong on Ir, and can change which is lowest.", "r²SCAN+U can choose the wrong magnetic order, or give one to a crystal that really has none.", "Where Cu is beyond divalent, the gap and the moments can be false: r²SCAN with a U gave both to LaCuO₃, whose films are paramagnetic metals (Wang et al., arXiv:2504.07369, 2025).", "With a U, an order of the d orbitals can distort a crystal far more than it really does."], "caution": "The crystal's structure or ground state is in some doubt; see the notes after the results.", "structure": {"cell": {"a": 5.028, "b": 5.096, "c": 5.379, "alpha": 95.31, "beta": 114.74, "gamma": 115}, "sites": [["Cu", "1a", 0, 0, 0], ["Cu", "1a", 0.0428, 0.5257, 0.5557], ["Zn", "1a", 0.5218, 0.7884, 0.3492], ["Ir", "1a", 0.6347, 0.3267, 0.9504], ["O", "1a", 0.0906, 0.3904, 0.223], ["O", "1a", 0.2051, 0.2744, 0.7389], ["O", "1a", 0.4589, 0.0873, 0.1709], ["O", "1a", 0.5596, 0.953, 0.7272], ["O", "1a", 0.8121, 0.6926, 0.2623], ["O", "1a", 0.8251, 0.5826, 0.7634]], "relaxed_in": "r²SCAN+U (U = 3 eV on Cu)", "starting_structure": "a calculated one from the Alexandria database"}, "values": {"sites": {"Ir": {"isomer_shift_mm_per_s": 0.42, "quadrupole_splitting_mm_per_s": -1.14, "Vzz_1e21_V_per_m2": -6.71, "asymmetry": 0.8, "Vzz_axis": "at 37° to its shortest bond (to O)", "contact_hyperfine_field_T": null}}}, "ground_state": {"method": "r²SCAN+U", "program": "dft", "energy_above_hull_meV_per_atom": 78, "magnetic_order": "antiferromagnetic"}, "notes_on_the_results": {"notes": ["The parameters are for atoms at rest. Velocities are for the γ ray of 73 keV. They are calculated without the U, on the structure and in the magnetic order that r²SCAN+U gave. The splitting has the sign of eQVzz, for the ground level's tabulated quadrupole moment Q of +751 mb (Stone, IAEA, INDC(NDS)-0833, 2021).", "At Ir the calculation gives a contact hyperfine field of size 71.0 T.", "By Löwdin's projections in the DFT code, Ir's d orbitals hold 6.66 electrons, and dxy + dx²−y² − (dxz + dyz)/2 − dz² is 0.00, with z along the axis of Vzz. These counts move charge from anions to cations, so they compare only between sites with like neighbours, and to about 0.03 electron. A positive imbalance makes Vzz more positive, but uneven p orbitals, which aren't counted, often outweigh it.", "The isomer shift is against Ir metal, from the density at the nucleus by a straight line that is fitted to the measured shifts of 7 sites. So few sites make the known error itself unsure, and five of them are complex ions, which we calculated in salts of our own choice.", "The remaining notes are on the crystal's structure and ground state.", "The crystal's relaxation began in space group R3 with 10 atoms in the primitive cell, and didn't keep that symmetry.", "The electrons with a U may settle in several states, and this is the lowest that a search found in this cell.", "The crystal has moments on Ir, which has no U, and in our tests on such compounds the gap in r²SCAN+U was typically a third of HSE06's."]}, "run_times": {"this_property": ["r²SCAN single point with electric field gradients (20 atoms, 196 k-points, spin-polarised): 2.2 min on 16 vCPUs (Intel Xeon).", "r²SCAN single point, 3 runs (20 atoms, spin-polarised): from 33 s (48 k-points) to 2.3 min (196 k-points) on 16 vCPUs (AMD EPYC), summing to 4.6 min.", "Together these used 1.8 vCPU-hours."]}}